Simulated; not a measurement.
{"formula": "La3Al2Ge3", "space_group": "Cmcm", "property": "electric field gradients and quadrupole couplings", "method": {"name": "r²SCAN", "program": "dft", "known_error": "In our tests on 74 crystals, none a known magnet or with a U, 83 quadrupole couplings lay typically 10% from the measured ones, but small ones can be far off, and in four salts with nearly degenerate d orbitals Fe's Mössbauer splittings were mostly 1.6 to 3 times too large."}, "notes": ["The gradients are for atoms at rest. Vzz is the tensor's principal value of largest size. A coupling is the size of eQVzz/h, for the isotope's tabulated quadrupole moment Q (Stone, IAEA, INDC(NDS)-0833, 2021). A site's number counts its element's sites in the structure's order.", "At La1, La2, Ge1 and Ge2, a coarser mesh of k-points may change the gradient by up to a quarter, or by 0.04 × 10²¹ V/m² where it is small.", "The gradients are those of the magnetic state, whose order, uneven filling of the orbitals or slight distortion can give a site a gradient or an asymmetry that the structure's symmetry forbids. Where it makes a site's atoms differ, the largest is given. An NQR line leaves out the hyperfine field of that order, which would split it."], "caution": "The crystal's structure or ground state is in some doubt; see the notes after the results.", "values": {"sites": {"La1": {"Vzz_1e21_V_per_m2": -2.76, "asymmetry": 0.09, "isotope": "139La", "quadrupole_coupling_size_MHz": 13.8, "highest_NQR_line_MHz": 2.95}, "La2": {"Vzz_1e21_V_per_m2": 5.49, "asymmetry": 0.24, "isotope": "139La", "quadrupole_coupling_size_MHz": 27.3, "highest_NQR_line_MHz": 5.83}, "Al": {"Vzz_1e21_V_per_m2": 1.0, "asymmetry": 0.36, "Vzz_axis": "towards a neighbouring Ge", "isotope": "27Al", "quadrupole_coupling_size_MHz": 3.53, "highest_NQR_line_MHz": 1.03}, "Ge1": {"Vzz_1e21_V_per_m2": -8.45, "asymmetry": 0.15, "isotope": "73Ge", "quadrupole_coupling_size_MHz": 40.1, "highest_NQR_line_MHz": 6.66}, "Ge2": {"Vzz_1e21_V_per_m2": 3.55, "asymmetry": 0.62, "isotope": "73Ge", "quadrupole_coupling_size_MHz": 16.8, "highest_NQR_line_MHz": 2.71}}}, "structure": {"cell": {"a": 4.307, "b": 11.826, "c": 15.11}, "sites": [["La", "4c", 0, 0.1466, 0.25], ["La", "8f", 0, 0.4383, 0.111], ["Al", "8f", 0, 0.2722, 0.5991], ["Ge", "4c", 0, 0.8556, 0.25], ["Ge", "8f", 0, 0.1313, 0.0442]], "relaxed_in": "r²SCAN", "starting_structure": "a calculated one from the Alexandria database"}, "ground_state": {"method": "r²SCAN", "program": "dft", "energy_above_hull_meV_per_atom": 94, "magnetic_order": "ferromagnetic", "kind_of_order_is_decided_in_this_method": false}, "notes_on_the_results": {"notes": ["By Löwdin's projections, Al's p orbital along the axis of Vzz holds 0.64 electrons, and the two across it 0.69 each on average. These counts move charge from anions to cations, so they compare only between sites with like neighbours, and to about 0.03 electron. In our tests an imbalance of under 0.2 electron followed the gradient poorly.", "The remaining notes are on the crystal's structure and ground state.", "The magnetic order is undecided, since the lowest states are too close to rank with confidence. DFT often gives a metal weak moments that the real one lacks, so this one's may not be real."]}, "run_times": {"this_property": ["r²SCAN single point with electric field gradients, 2 runs (16 atoms, spin-polarised): 6.0 min (288 k-points) and 23 min (480 k-points) on 16 vCPUs (AMD EPYC).", "r²SCAN single point (16 atoms, 288 k-points, spin-polarised): 7.7 min on 16 vCPUs (AMD EPYC).", "Together these used 9.7 vCPU-hours."]}}